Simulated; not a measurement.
{"property": "XPS core-level shifts at a defect", "host": "hafnon, HfSiO₄", "formula": "HfSiO4", "space_group": "I4_1/amd", "defect": "P on a site of Si next to a vacancy of Hf", "symbol": "P_Si–v_Hf(-3)", "charge": -3, "series": ["Core-level shifts of P in hafnon, HfSiO₄", "Core-level shifts of the host's atoms around a guest on a site of Si next to a vacancy of Hf in hafnon, HfSiO₄"], "method": "Every value is calculated by DFT, and not measured, in the plane-wave PAW program VASP 6.6.1. The cell has 180 sites, on a lattice from r²SCAN in our DFT code, with one mean-value k-point, a cutoff of 410 eV and the PAW files Hf_sv_GW, O, P_GW and Si_GW. The start is the lowest state of this charge in an earlier search of many sites, shapes and spins, in r²SCAN and HSE06. Its relaxation is in the meta-GGA r²SCAN, as a closed shell. That state's bonds, charges and core levels are used to choose at most three atoms, within 5.5 Å of the defect. On that structure, r²SCAN, the screened hybrid HSE06 and the GGA PBEsol give each one's binding energy as the difference of two total energies (ΔSCF), without and with a whole core hole. Its electron leaves the cell, the valence electrons relax, and the atoms and the other core electrons are held. The hole has no spin, and there is no spin–orbit coupling. Such an energy holds a constant of the PAW file, so only its shift is given, from a reference in the same supercell. Our own code aligns each cell with the perfect one by its far atoms' core levels, and takes out the potential of a charged defect's images, as Kumagai and Oba's point charges (Phys. Rev. B 89, 195205) in the crystal's calculated static permittivity. Bader charges are from critic2, with the smooth valence density summed in the whole density's basins, so they can differ from all-electron ones. The warm-ups start from neutral atoms' density, which in a charged cell draws a harmless warning from VASP's mixer (BRMIX).", "definitions": "A positive shift is to a higher binding energy. It's that between two peaks of one sample, with one Fermi level, in the limit of few defects. A defect that moves the Fermi level also moves all the peaks together, which isn't counted. A charged defect's own potential is counted, with no screening by free carriers or by a nearby defect of the other sign. The initial-state part is from the Kohn–Sham core level in the ground state, and the screening part is the rest, which is negative where the electrons screen the hole better than at the reference. The final state is the one that an SCF with a closed shell reached, and there are no satellites, widths or intensities. Few atoms lie beside a dilute defect, so a shift doesn't show that its peak could be seen. A small v is a vacancy.", "lab_check": "This method missed its lab check, whose mark was a mean miss of 25%. On 36 shifts of a host's atom with one or two known bonds changed, r²SCAN's mean miss was 0.63 eV, or 56% of the measured shifts' mean size (59% in HSE06 and 52% in PBEsol). Of the 34 that were measured at 0.3 eV or more, it gave 33 the right sign and 1 almost no shift, but it gave the smaller shift of Si–H in silicon the wrong sign. All are lines of O, C, Si, Ge or As, so no metal's line was checked, and none was measured at a lone defect in a bulk crystal. They are of the same bond at a surface, at an interface or in a film, where its strain, screening and charge differ. Our shift was too large in 13 of the 14 where our defect was charged (mostly O–H), and too small in 15 of the 22 where it was neutral. On 6 shifts between two forms of a guest, mostly in heavily doped or implanted samples, r²SCAN's mean miss was 2.55 eV (89%), with every sign right. Most of that miss is from two shifts in SiO₂ between forms of opposite charge, which it made about 2.5 times too large.", "known_error": "In our tests in r²SCAN, a cell about twice as large moved 35 shifts at 16 charged defects by a mean 0.02 eV (1.5% of their mean size) and at most 0.08, and 12 shifts at 6 neutral ones by a mean 0.04 eV (6%) and at most 0.15, at a deep defect in silicon. A cutoff of 600 eV with harder PAW files for the light elements moved 20 shifts by a mean 0.01 eV (0.7%). Like atoms' core levels in the perfect cells differ by up to 0.04 eV, and mostly by under 0.01, so a shift of under 0.1 eV means little. Searching 61 defects again, with three times the random moves, found a lower state at 7 of their 183 stable charges (4%).", "notes": ["In our tests on a few gas molecules, the frozen core of this PAW file for P made P 2p shifts about 8% larger than all-electron ΔSCF's in PySCF."], "lines": [{"line": "P 2p", "atom": "P1", "which": "the defect's own P", "neighbours_in_r²SCAN": "4 O at 1.50 to 1.58 Å", "Bader_charge_in_r²SCAN_e": 3.76, "against": "the line of P_Si(+1) in the same crystal", "shift_eV": {"r²SCAN": -1.72, "HSE06": -1.74, "PBEsol": -1.67}, "agreement_between_methods": "The three methods agree on the sign. They span 0.07 eV, or 4% of their mean size.", "parts_in_r²SCAN_eV": {"initial_state": -1.74, "screening": 0.02}, "alignment_and_images_included_in_r²SCAN_eV": -1.24, "reference_sites_in_r²SCAN": [{"neighbours": "4 O at 1.54 Å", "Bader_charge_e": 3.75}]}, {"line": "O 1s", "atom": "O3", "which": "the O whose bonds the defect changes most, or one of several such, which is on or near a site of its own, 1.5 Å from the nearest part of the defect", "neighbours_in_r²SCAN": "1 P at 1.50 Å and 1 Hf at 2.09 Å", "Bader_charge_in_r²SCAN_e": -1.47, "against": "the line of O in the perfect crystal", "shift_eV": {"r²SCAN": -0.57, "HSE06": -0.6, "PBEsol": -0.58}, "agreement_between_methods": "The three methods agree on the sign. They span 0.03 eV, or 5% of their mean size.", "parts_in_r²SCAN_eV": {"initial_state": -0.87, "screening": 0.3}, "alignment_and_images_included_in_r²SCAN_eV": -0.96, "reference_sites_in_r²SCAN": [{"neighbours": "1 Si at 1.62 Å and 2 Hf at 2.12 to 2.26 Å", "Bader_charge_e": -1.48}]}, {"line": "O 1s", "atom": "O8", "which": "of the O at and around the defect, the one with the largest initial-state shift, which is on or near a site of its own, 2.2 Å from the nearest part of the defect", "neighbours_in_r²SCAN": "1 Si at 1.58 Å and 1 Hf at 2.05 Å", "Bader_charge_in_r²SCAN_e": -1.44, "against": "the line of O in the perfect crystal", "shift_eV": {"r²SCAN": -2.17, "HSE06": -2.2, "PBEsol": -2.1}, "agreement_between_methods": "The three methods agree on the sign. They span 0.10 eV, or 5% of their mean size.", "parts_in_r²SCAN_eV": {"initial_state": -2.21, "screening": 0.04}, "alignment_and_images_included_in_r²SCAN_eV": -0.95, "reference_sites_in_r²SCAN": [{"neighbours": "1 Si at 1.62 Å and 2 Hf at 2.12 to 2.26 Å", "Bader_charge_e": -1.48}]}], "structure_in_r²SCAN": {"shape": "One P lies on a 4-fold site of Si, with 4 O at 1.50 to 1.58 Å. An 8-fold site of Hf is empty, 3.00 Å from the P.", "largest_force_eV_per_Å": 0.01, "nearest_and_most_shifted_atoms": {"columns": "atom, x, y and z (Å from the defect's middle), Bader charge (e), and initial-state shift (eV; Hf 4f, O 1s, P 2p and Si 2p) from its own site in the perfect crystal, or for one of the defect's own atoms from its reference", "rows": ["P1 0.000 0.000 1.500 +3.76 -1.74", "O2 -1.262 0.003 0.692 -1.47 -0.86", "O3 1.258 -0.002 0.686 -1.47 -0.87", "O4 0.002 1.177 2.553 -1.48 -0.09", "O5 0.002 -1.177 2.552 -1.48 -0.09", "O6 -2.172 -0.006 -1.834 -1.43 -2.09", "O7 2.172 0.005 -1.836 -1.43 -2.09", "O8 0.003 -2.182 -1.121 -1.44 -2.21", "O9 -0.002 2.182 -1.121 -1.44 -2.21", "O10 0.003 1.344 -3.649 -1.45 -1.95", "O11 -0.003 -1.345 -3.650 -1.45 -1.95", "Si12 0.000 0.000 -4.476 +3.20 -1.45", "Hf13 0.000 0.000 4.491 +2.72 -0.48", "O14 -2.067 0.006 4.048 -1.48 -0.59", "O15 2.068 -0.007 4.049 -1.48 -0.59", "Hf16 0.003 3.167 -2.923 +2.71 -1.31", "Hf17 -0.002 -3.167 -2.923 +2.71 -1.31"]}, "references": {"P_Si(+1)": "One P lies on a 4-fold site of Si, with 4 O at 1.54 Å."}, "primitive_cell_Å": ["3.2906 3.2906 2.9854", "-3.2906 -3.2906 2.9854", "3.2906 -3.2906 -2.9854"], "supercell_matrix": [[3, 1, 1], [-1, 0, 2], [-2, -3, -2]], "nearest_image_Å": 13.7}, "run_times": ["r²SCAN relaxation in VASP, with core levels and a triplet's single point, 2 runs (179 to 180 atoms): 1,418 to 1,630 s each on 16 vCPUs (AMD EPYC).", "r²SCAN relaxation of the perfect cell in VASP, with core levels (180 atoms): 632 s on 16 vCPUs (AMD EPYC).", "r²SCAN single point in VASP, and its Bader charges in critic2, 3 runs (179 to 180 atoms): 310 to 389 s each on 16 vCPUs (AMD EPYC, Intel Xeon).", "r²SCAN single points without a core hole and with each, in VASP, from a semilocal warm-up, 3 runs (179 to 180 atoms): 942 to 1,599 s each on 16 vCPUs (AMD EPYC, Intel Xeon).", "HSE06 single point without a core hole, in VASP, from a semilocal warm-up, 3 runs (179 to 180 atoms): 2,347 to 2,858 s each on 16 vCPUs (AMD EPYC).", "HSE06 single point with a core hole, in VASP, from a semilocal warm-up, 5 runs (179 to 180 atoms): 1,761 to 3,339 s each on 16 vCPUs (AMD EPYC).", "PBEsol single points without a core hole and with each, in VASP, from a semilocal warm-up, 3 runs (179 to 180 atoms): 428 to 596 s each on 16 vCPUs (AMD EPYC).", "PBEsol single point without a core hole, in VASP, from a semilocal warm-up (180 atoms): 259 s on 16 vCPUs (AMD EPYC)."]}